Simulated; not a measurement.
{"formula": "PtAg3", "space_group": "Pm-3m", "property": "phonon-limited electrical resistivity", "method": {"name": "Harmonic phonons and their coupling to the electrons by linear response in PBEsol, with spin–orbit coupling, and then the Boltzmann equation, whose result our own script scales to the converged plasma energy", "program": "dft", "known_error": "In our tests on 16 heavy metals it gave 0.6 to 1.3 times the measured resistivities, and typically 0.85 times."}, "notes": ["The mesh of phonons stands for a supercell 12 Å wide. The electrons' smearing of 0.4 eV, with which the phonons were calculated, can hide a weak charge-density wave. For the sums over the Fermi surface, the phonons and their coupling were interpolated onto a much denser mesh.", "The wire is a square one along an edge of the cubic cell, whose walls scatter every electron diffusely. Wires in other directions may differ: in our two tests on cubic metals, they gave up to 7% more in NiAl, and about twice as much in ReO₃.", "In our tests on 19 superconductors, which were without spin–orbit coupling, λ in PBEsol missed the value inferred from experiment by a factor of 1.4 on average.", "It's in PBEsol since we don't run r²SCAN's linear response with spin–orbit coupling."], "caution": "Some of these results are doubtful; see the notes after them.", "structure": {"cell": {"a": 4.051}, "sites": [["Pt", "1a", 0, 0, 0], ["Ag", "3c", 0, 0.5, 0.5]], "relaxed_in": "r²SCAN", "starting_structure": "a calculated one from the Materials Project"}, "values": {"resistivity_300K_microohm_cm": 3.2, "resistivity_rise_300K_percent_per_K": 0.35, "resistivity_77K_microohm_cm": 0.61, "resistivity_of_8nm_wire_along_best_of_three_axes_300K_microohm_cm": 15, "current_weighted_mean_free_path_300K_nm": 35, "drude_lifetime_300K_fs": 34, "electronic_thermal_conductivity_by_wiedemann_franz_300K_W_per_m_K": 230, "plasma_energy_eV": 6.7, "root_mean_square_fermi_speed_1e6_m_per_s": 0.85, "states_of_both_spins_at_fermi_level_per_eV_per_atom": 0.38, "electron_phonon_coupling_lambda": 0.13, "transport_electron_phonon_coupling": 0.12, "phonon_energy_below_which_half_of_the_transport_coupling_lies_meV": 13, "phonon_energy_below_which_half_of_the_resistivity_at_77K_lies_meV": 12}, "ground_state": {"method": "r²SCAN", "program": "dft", "energy_above_hull_meV_per_atom": 27, "magnetic_order": "none"}, "notes_on_the_results": {"notes": ["The values aren't for the structure given, but for the one to which it relaxes again in PBEsol without spin–orbit coupling, where its volume is 3.1% smaller.", "The density of states is averaged over much less than 0.1 eV, and a mean over that range differs from it.", "In μΩ cm, the resistivity is 1207 times the transport coupling, λ_tr, over the square of the plasma energy in eV, times 0.97 for how fully 300 K excites the phonons, and times 1.00 for the rest: the current favours the states that scatter least, and the bands change within kT of the Fermi level. The rise with temperature and the value at 77 K are by Ziman's formula, which at 77 K lay 10 to 80% above the full Boltzmann equation in our tests.", "The mean free path isn't scaled to the converged plasma energy, and its convergence with the mesh for the Fermi surface wasn't checked. With an eighth of the points on the mesh for the Fermi surface, the resistivity comes out within 1%, and the wire's differs by under 1%. The full mesh's density of states is within 3% of the converged one. The phonons' own mesh wasn't refined. The phonons were calculated directly at none of the wavevectors that would double the primitive cell, so an instability there could be missed."]}, "run_times": {"this_property": ["PBEsol single point (4 atoms, 128 k-points): 4 s on 4 vCPUs (Intel Xeon).", "PBEsol relaxation, 2 runs (4 atoms, 5 steps): 8 s (9×9×9 k-mesh) and 15 s (3,456 k-points) on 4 vCPUs (Intel Xeon).", "PBEsol+SOC DFPT electron–phonon coupling with its ground state, Boltzmann resistivity and Eliashberg equations (4 atoms, 9×9×9 k-mesh, 3×3×3 q-mesh, 24×24×24 fine k- and q-mesh): 8.3 min on 60 vCPUs (Intel Xeon).", "Together these used 8.3 vCPU-hours."]}}